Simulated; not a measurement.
{"formula": "V2O5", "space_group": "P2_1/m", "property": "vacancy", "of": {"defect": "V vacancy", "site": ["V", "2e", 0.1953, 0.25, 0.4002], "charge": 0}, "method": {"name": "r²SCAN+rVV10 supercell, relaxed in a fixed cell", "program": "dft", "known_error": "In 25 pure metals the vacancy's energy was 0.3 eV from the measured one on average and up to 1.1 eV off, and five vacancies other than O's in compounds with a gap were 0.2 to 1.1 eV too low; no alloy or metallic compound was checked, and of magnetic compounds only two oxides, whose O vacancies were 0.3 and 0.9 eV too high."}, "notes": ["It is in a supercell of 84 atoms that repeats every 10.0 Å.", "In the compound the chemical potential of V is at most its element's, and wherever it is lower, the vacancy costs less by as much.", "Only the neutral defect was calculated, though in a crystal with a gap a charged one may cost less.", "An element's sites are numbered in the order in which the structure lists them.", "The remaining notes are on the crystal's structure and ground state.", "The measured crystal that matches it was made under high pressure, and may be only metastable at normal pressure.", "A real form can lie above another if it is made at high pressure or temperature. DFT can also misrank two forms, as r²SCAN puts rutile above anatase, and hcp Co above bcc.", "The gap in r²SCAN+rVV10 is typically 20 to 30% too narrow, by our tests."], "caution": "The crystal's structure or ground state is in some doubt; see the notes after the results.", "values": {"formation_energy_with_its_atom_put_in_its_element_eV": 11.31, "the_same_with_no_atom_moved_eV": 16.38, "element_as": "bcc V (space group Im-3m)", "change_of_net_moment_muB": 1.0}, "structure": {"cell": {"a": 6.261, "b": 3.537, "c": 7.043, "beta": 90.46}, "sites": [["V", "2e", 0.1953, 0.25, 0.4002], ["V", "2e", 0.742, 0.25, 0.2181], ["O", "2e", 0.0369, 0.25, 0.1983], ["O", "2e", 0.261, 0.25, 0.6958], ["O", "2e", 0.4397, 0.25, 0.3242], ["O", "2e", 0.6765, 0.25, 0.0038], ["O", "2e", 0.8542, 0.25, 0.5325]], "relaxed_in": "r²SCAN+rVV10", "starting_structure": "a measured one from the Crystallography Open Database"}, "ground_state": {"method": "r²SCAN+rVV10", "program": "dft", "energy_above_hull_meV_per_atom": 16, "magnetic_order": "none"}, "notes_on_the_results": {"notes": ["Of the sites that DFT relaxed, the cheapest is V1.", "Relaxing moves the nearest atoms: 4 O by between 0.72 Å inwards and 0.02 Å outwards. That counts only the distance from the site, and the whole move is up to 1.54 Å. The distances that shorten by 0.4 Å or more, to under 3.6 Å, are 1 O–O from 2.67 to 1.23 Å, 1 O–O from 2.75 to 1.56 Å, 1 O–V from 3.89 to 2.96 Å, 1 O–V from 4.43 to 3.36 Å, 1 O–V from 3.86 to 3.45 Å, 1 O–V from 4.78 to 3.45 Å and 3 more, which may include new bonds.", "The crystal's gap in r²SCAN+rVV10 is 1.80 eV, and the vacancy leaves no level deep in it, and no free electrons or holes.", "A learned potential (PET-OMat) gave DFT its first guess. It also pushed the atoms around this vacancy to look for other minima, and the lowest that it reached in that way led DFT to the same energy as another starting structure. Six further starting structures for DFT, on one of the sites, had a new bond or two between the vacancy's anions. Those gave no clearly lower form. Also relaxed: V1 from a starting structure with bonded anions, 0.85 eV higher (its largest move is O's 1.42 Å, its shortest new contact is O–O at 1.23 Å and its highest filled level lies about 0.5 eV above the valence band); V1 from the undistorted crystal, 0.99 eV higher (its largest move is O's 1.08 Å, its shortest new contact is O–O at 1.30 Å and its highest filled level lies about 0.7 eV above the valence band); V1 from a starting structure with bonded anions, 1.36 eV higher (its largest move is O's 1.32 Å, its shortest new contact is O–O at 1.30 Å and its highest filled level lies about 1.4 eV above the valence band). A further site was relaxed only with that potential, which puts V2 higher, though it can misrank them.", "The remaining notes are on the crystal's structure and ground state.", "The crystal lies 16 meV per atom above another structure of this formula, one from our own calculations in space group P4/n."]}, "run_times": {"this_property": ["The learned potential PET-OMat, relaxations of a supercell with a vacancy (83 atoms, 2 defect positions): 2.4 min on 16 vCPUs (Intel Xeon).", "r²SCAN+rVV10 relaxation in a fixed cell, 19 runs (8 k-points): from 50 s (84 atoms, 7 steps) to 4.0 min (83 atoms, 32 steps) on 16 vCPUs (AMD EPYC), summing to 44 min.", "r²SCAN+rVV10 single point, 21 runs: from 8 s (14 atoms, 108 k-points) to 81 s (83 atoms, 18 k-points, spin-polarised) on 16 vCPUs (AMD EPYC), summing to 17 min.", "r²SCAN+rVV10 single point (14 atoms, 48 k-points): 9 s on 4 vCPUs (AMD EPYC).", "Together these used 17 vCPU-hours.", "Its runs, timed or not, include those on the perfect crystal, but not any shared ones behind its element's energy."]}}